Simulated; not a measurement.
{"formula": "LaMgFeAl2", "space_group": "P4/mmm", "property": "orbital make-up of the electronic states", "method": {"name": "r²SCAN, with Löwdin's projections of the states", "program": "our DFT code", "known_error": "In our tests on 61 crystals, our DFT code and VASP agreed within 0.05 eV on a centre and 1 point on a share nine times in ten, but another choice of orbitals often changes a share by 10 to 60% of itself, and typically moves a centre by 0.1 eV, or by 0.3 for an early metal's d and 0.7 for a metal's p."}, "notes": ["Our DFT code projects the states on free atoms' orbitals, made orthogonal by Löwdin's method, and our own script averages over energy, so counts and shares are approximate.", "A shell's centre is the mean energy of the middle 80% of its filled states, over all its element's atoms, and its marks are the means around their 10% and 90% points. Its count includes its share of the bonds, so a formally empty shell has one too.", "Energies are from the Fermi level, and states are counted down to −12 eV, or −17 for La 5d and Al 3p. A shell may have gaps between its marks, so its centre is a mean and needn't be a level. Weight in a distant band can pull a mark far out, and the centre too.", "Densities of states are of both spins, and are converged to about 5%, except beside narrow peaks and in dips. Those at the Fermi level are averaged over about 0.1 eV, so beside a steep edge they take in its tail.", "The rest of the states lies in shells that aren't named, such as most elements' outer s, or in no orbital, as between the atoms. Most metals' empty p shells aren't projected on, so their neighbours' counts and shares take in part of that weight.", "The d shell of La is wide enough to take in part of the neighbours' states, so its weight in the filled states and at the Fermi level can be too high.", "The f shell of La is empty in the free atom, so its count is mixed in from other states, and its weight in the filled states and at the Fermi level depends much on the projection.", "The remaining notes are on the crystal's structure and ground state.", "r²SCAN puts the magnetic metals Cr, Fe and Co too low in energy beside many of their compounds, so one that has been made can seem unstable, most of all where that element is among its competing phases.", "r²SCAN can give a metal moments that are too large, or that the real one lacks, and can choose the wrong order."], "values": {"filled_shells": {"La 5d": {"electrons_per_atom": 2.6, "centre_eV": -1.99, "lower_mark_eV": -4.9, "upper_mark_eV": -0.4}, "La 4f": {"electrons_per_atom": 0.1, "centre_eV": -1.39, "lower_mark_eV": -3.6, "upper_mark_eV": -0.2}, "Fe 3d": {"electrons_per_atom": 7.1, "centre_eV": -2.25, "lower_mark_eV": -3.3, "upper_mark_eV": -1.0}, "Al 3p": {"electrons_per_atom": 2.3, "centre_eV": -2.45, "lower_mark_eV": -5.3, "upper_mark_eV": -1.0}}, "states_at_the_fermi_level_per_eV_per_atom": 0.31, "mean_states_per_eV_per_atom_in_ranges_from_the_fermi_level": {"−1.5 to 0 eV": 0.62, "−0.3 to 0 eV": 0.34, "0 to 0.3 eV": 0.37, "0 to 1.5 eV": 0.57}, "shares_at_the_fermi_level_percent": {"La 5d": 39, "Fe 3d": 29, "Al 3p": 14, "La 4f": 5, "the rest": 13}, "states_at_the_fermi_level_per_eV_per_atom_of_its_element": {"La 5d": 0.59, "La 4f": 0.076, "Fe 3d": 0.45, "Al 3p": 0.11}}, "structure": {"cell": {"a": 4.656, "c": 4.83}, "sites": [["La", "1a", 0, 0, 0], ["Mg", "1c", 0.5, 0.5, 0], ["Fe", "1d", 0.5, 0.5, 0.5], ["Al", "2e", 0, 0.5, 0.5]], "relaxed_in": "r²SCAN", "starting_structure": "a calculated one from the Alexandria database"}, "ground_state": {"method": "r²SCAN", "program": "our DFT code", "energy_above_hull_meV_per_atom": 150, "magnetic_order": "antiferromagnetic"}, "notes_on_the_results": {"notes": ["Within 1.5 eV of the Fermi level the density of states, per eV and atom and averaged over about 0.1 eV, is highest (1.44) at the lower end of that range. Within 1.5 eV of the Fermi level it is lowest (0.22) at +0.55 eV."]}, "run_times": {"this_property": ["Our DFT code, r²SCAN single point with density of states (10 atoms, 8×8×8 k-mesh, 14×14×14 k-mesh for the density of states, spin-polarised): 36 s on 16 vCPUs (Intel Xeon)."]}}